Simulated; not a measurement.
{"property": "core-level binding energies and their shifts (XPS)", "surface": "bare RuAl(110)", "species": "InMe3 (trimethylindium), adsorbed whole. Its In is bonded to 1 Al and 2 Ru of the surface; 2 of its C are each bonded to 1 Ru of the surface; 2 of its H are each bonded to 1 Ru of the surface.", "structure_from": "r²SCAN+rVV10 in our DFT code relaxed it, after a search with a learned potential. It's the lowest structure found in which the adsorbate stays whole, but the search also met a lower product of a reaction. In that functional it lies at -1.56 eV from the clean slab and the free adsorbate.", "series": ["Core levels after adsorption of the compounds MMe3 on bare RuAl(110), changing the central atom M", "Core levels after adsorption of InMe3 on bare silicides and aluminides, changing the compound"], "slab": "The slab was cut from the bulk crystal, with 4 atomic layers. The lowest 2 are held at the bulk's places. Here its cell has 32 Ru, 32 Al, In, 3 C and 9 H in all, on 1.00 nm², which makes 1.00 of the added species per nm².", "definition": "A binding energy is the energy that takes one electron out of that atom's core shell, with the other electrons relaxed and the nuclei held, as in the main line of an X-ray photoelectron spectrum (XPS). It counts from the Fermi level. For a shift from a gas, the clean face's work function is added. A shift is this line less the other, so that a positive one is a higher binding energy. Its initial-state part is the change in the depth of the shell's Kohn–Sham level without a hole, and its final-state part is the rest, which is negative where the hole is better screened. Satellites, multiplets and vibrations are left out.", "method": "Plane-wave PAW DFT in VASP 6.6.1, in r²SCAN, RPBE and PBEsol, all on that one structure, with a cutoff of 450 eV, real-space projectors, Gaussian smearing of 0.15 eV, a Γ-centred 3×3 mesh, and the Coulomb kernel cut off across the vacuum. The PAW files are Ru, Al_GW, In_d, C and H. Each energy is the difference of two self-consistent total energies, with and without the hole (ΔSCF). The hole is spherical and has no spin, and the rest of the core is frozen. The runs have no spin. The electron goes to the Fermi level. Our own classical correction, for a charge and its mirror image with the calculated dipole, takes out the repulsion of the hole's periodic images. Charges are Bader's, from critic2, and count the hole's own. They're only a rough guide to a shift, since a hole makes its atom's basin swell, and the border between two atoms of one element moves easily. So a species' gain of Bader electrons overstates what the hole draws from the slab, most of all where its atom is bonded to the surface. A bond here is a distance within about 0.4 Å of the sum of two covalent radii.", "scale": "The calculation gives only differences, so each functional is made to match one measured line of each element, which no shift depends on: In 3d5/2 at 443.9 eV from the Fermi level in indium (as given by the X-Ray Data Booklet); C 1s at 290.84 eV in CH4 gas (as given by Wang and Chong, 2025); Ru 3d5/2 at 280 eV from the Fermi level in ruthenium (as given by the X-Ray Data Booklet); Al 2p3/2 at 72.7 eV from the Fermi level in aluminium (as given by Preobrajenski et al., 2021).", "known_errors": "Our lab check was on faces of metals, clean and with atoms or small molecules. r²SCAN missed 19 measured shifts of the substrate's own top atoms by 0.07 eV on average, or 20% of their mean size (RPBE by 0.06 eV and PBEsol by 0.06 eV), and by 0.1 at most, and had the right sign in 15 of the 15 of 0.2 eV or more. It missed 34 binding energies by 0.20 eV on average, or 0.05% (RPBE by 0.26 eV and PBEsol by 0.27 eV), and by 0.7 at most. In a change of those from one species or surface to another it missed by 0.29 eV, or 23% of the changes' mean size. That met our own marks. It had no case like this one, with such a species on this sort of substrate, so these values' errors may be larger. The scale of In, Ru and Al is set in a metallic crystal, and carries over to other materials less well. On such scales r²SCAN's binding energies of gases were off from measurements by -0.1 to +0.1 eV for Sn, -1.2 to -0.3 eV for Ti, -1.1 to -0.3 eV for Cr, +0.3 to +0.4 eV for Fe and +0.2 to +0.9 eV for Co (at most 0.3%), and no other element was tested. A distance between such a line and another element's has that error too, and shifts between like compounds should be surer. On the molecules by which we chose the PAW files, r²SCAN's shifts differed on average from those of all-electron PySCF, whose whole core relaxes, by 0.04 eV for In (2%; 3 molecules; 0.08 eV in the final-state part alone), 0.05 eV for C (1%; 10 molecules; 0.03 eV in the final-state part alone), 0.34 eV for Ru (5%; 3 molecules; 0.07 eV in the final-state part alone) and 0.15 eV for Al (6%; 6 molecules; 0.09 eV in the final-state part alone). In tests on Al, Cu or Ru, a line moved by 0.02 eV on average and 0.07 at most with the holes twice as far apart, at the same coverage (6 holes, in PBEsol); by 0.01 eV on average and 0.02 at most with a finer k-mesh (6 holes, in PBEsol); by 0.04 eV on average and 0.14 at most with a cutoff of 600 eV and exact projectors (6 holes, in r²SCAN). At the top of a tall species the holes' distance moved one by 0.11 eV. No thicker slab of a metal was tested. No shift of a surface species from a free molecule was checked against measurements, and such a one also has the error of the face's vacuum level. The lines are for this coverage, and include the field of the species in the other cells. In three PBEsol tests outside metals, a quarter of the coverage moved a line by 0.14 to 0.37 eV, or 14 to 27% of the species' change to the vacuum level. A line also depends on its structure: bonds 0.02 Å shorter moved one molecule's Hf 4f by 0.22 eV.", "substrate": {"about": "Its own lines are of a hole in a supercell of 128 atoms of the bulk crystal, at the slab's calculated lattice. The scales' crystals have lattices of their own, so even a pure metal's line can differ a little from the one that sets its scale.", "binding_energy_eV": {"Ru 3d5/2": {"r²SCAN": 278.67, "RPBE": 278.71, "PBEsol": 278.68}, "Al 2p3/2": {"r²SCAN": 71.62, "RPBE": 71.71, "PBEsol": 71.67}}, "clean_face's_work_function_eV": {"r²SCAN": 4.75, "RPBE": 4.58, "PBEsol": 4.8}, "work_function_with_the_species_in_r²SCAN_eV": 4.32}, "lines": [{"line": "In 3d5/2", "atom": "In1", "which_is": "In in InMe3, bonded to 3 C, and to Al and 2 Ru of the surface", "atoms_like_it_with_itself": 1, "bond_lengths_ang": {"C": [2.18, 2.26, 2.26], "surface Al": [2.68], "surface Ru": [3.0, 3.01]}, "height_over_the_clean_face's_outermost_heavy_atom_ang": 2.3, "binding_energy_eV": {"r²SCAN": 443.6, "RPBE": 443.64, "PBEsol": 443.65}, "shifts": [{"from": "free InMe3's In bonded to 3 C", "eV": {"r²SCAN": -2.15, "RPBE": -2.18, "PBEsol": -2.06}, "initial-state_part_in_r²SCAN_eV": 0.61, "final-state_part_in_r²SCAN_eV": -2.76}], "in_r²SCAN": {"bader_charge_without_and_with_the_hole_e": [0.95, 1.01], "species'_gain_of_bader_electrons_with_the_hole": 0.85, "correction_for_the_hole's_images_already_included_eV": -0.02}}, {"line": "C 1s", "atom": "C2", "which_is": "C in InMe3, bonded to 3 H and In, and to Ru of the surface", "atoms_like_it_with_itself": 2, "bond_lengths_ang": {"H": [1.09, 1.09, 1.12], "In": [2.26], "surface Ru": [2.46]}, "height_over_the_clean_face's_outermost_heavy_atom_ang": 2.6, "binding_energy_eV": {"r²SCAN": 283.3, "RPBE": 283.39, "PBEsol": 283.47}, "shifts": [{"from": "free InMe3's C bonded to 3 H and In", "eV": {"r²SCAN": -1.3, "RPBE": -1.35, "PBEsol": -1.2}, "initial-state_part_in_r²SCAN_eV": 1.35, "final-state_part_in_r²SCAN_eV": -2.65}], "in_r²SCAN": {"bader_charge_without_and_with_the_hole_e": [-0.44, -1.21], "species'_gain_of_bader_electrons_with_the_hole": 0.58, "correction_for_the_hole's_images_already_included_eV": -0.03}}, {"line": "C 1s", "atom": "C3", "which_is": "C in InMe3, bonded to 3 H and In", "atoms_like_it_with_itself": 1, "bond_lengths_ang": {"H": [1.09, 1.09, 1.09], "In": [2.18]}, "height_over_the_clean_face's_outermost_heavy_atom_ang": 3.5, "binding_energy_eV": {"r²SCAN": 283.1, "RPBE": 283.19, "PBEsol": 283.22}, "shifts": [{"from": "free InMe3's C bonded to 3 H and In", "eV": {"r²SCAN": -1.51, "RPBE": -1.56, "PBEsol": -1.46}, "initial-state_part_in_r²SCAN_eV": 0.53, "final-state_part_in_r²SCAN_eV": -2.04}], "in_r²SCAN": {"bader_charge_without_and_with_the_hole_e": [-0.37, -1.21], "species'_gain_of_bader_electrons_with_the_hole": 0.54, "correction_for_the_hole's_images_already_included_eV": -0.11}}, {"line": "Ru 3d5/2", "atom": "Ru4", "which_is": "surface Ru bonded to H, 6 Al and 4 Ru, and to C and In of the species", "atoms_like_it_with_itself": 2, "bond_lengths_ang": {"H": [2.06], "Al": [2.56, 2.61, 2.61, 2.62, 2.71, 2.73], "Ru": [3.03, 3.04, 3.07, 3.16], "species C": [2.46], "species In": [3.0]}, "height_over_the_clean_face's_outermost_heavy_atom_ang": 0.2, "binding_energy_eV": {"r²SCAN": 278.92, "RPBE": 278.94, "PBEsol": 278.93}, "shifts": [{"from": "the substrate's own line", "eV": {"r²SCAN": 0.26, "RPBE": 0.23, "PBEsol": 0.25}, "initial-state_part_in_r²SCAN_eV": 0.37, "final-state_part_in_r²SCAN_eV": -0.11}], "in_r²SCAN": {"bader_charge_without_and_with_the_hole_e": [-1.44, -1.3], "correction_for_the_hole's_images_already_included_eV": 0.0}}, {"line": "Al 2p3/2", "atom": "Al5", "which_is": "surface Al bonded to 6 Ru and 3 Al, and to In of the species", "atoms_like_it_with_itself": 1, "bond_lengths_ang": {"Ru": [2.42, 2.47, 2.57, 2.57, 2.61, 2.61], "Al": [2.81, 2.82, 2.92], "species In": [2.68]}, "height_over_the_clean_face's_outermost_heavy_atom_ang": -0.2, "binding_energy_eV": {"r²SCAN": 71.54, "RPBE": 71.66, "PBEsol": 71.65}, "shifts": [{"from": "the substrate's own line", "eV": {"r²SCAN": -0.07, "RPBE": -0.05, "PBEsol": -0.02}, "initial-state_part_in_r²SCAN_eV": 0.1, "final-state_part_in_r²SCAN_eV": -0.17}], "in_r²SCAN": {"bader_charge_without_and_with_the_hole_e": [1.72, 0.24], "correction_for_the_hole's_images_already_included_eV": 0.0}}], "agreement_of_the_functionals": {"shifts_whose_sign_they_agree_on": 4, "shifts_whose_sign_they_disagree_on": 0, "other_shifts_within_0.1_eV_of_zero_in_one_or_more": 1, "their_mean_span": "0.09 eV, or 9% of the shifts' mean size"}, "clean_face's_top_atoms'_binding_energies_in_r²SCAN_eV": ["Ru bonded to 6 Al and 4 Ru, 0.0 Å deep: 278.53", "Al bonded to 6 Ru and 4 Al, 0.0 Å deep: 71.71", "Al bonded to 8 Ru and 6 Al, 2.1 Å deep: 71.68", "Ru bonded to 8 Al and 6 Ru, 2.1 Å deep: 278.81"], "structure": {"about": "In Å, with z along the outward normal. The atoms with lines are numbered, and the rest of the species and the slab's nearest atoms follow.", "cell_ang": [[11.907, 0.0, 0.0], [-5.954, 8.42, 0.0], [0.0, 0.0, 21.0]], "atoms": ["In1 0.00 0.00 0.00", "C2 -1.11 1.94 0.31", "C3 1.81 0.00 1.21", "Ru4 -0.70 2.02 -2.11", "Al5 0.89 -0.01 -2.52", "H -1.27 2.85 -0.32", "H -0.46 2.31 1.11", "H -2.10 1.69 0.69", "H 2.41 0.89 0.97", "H 2.40 -0.89 0.99", "H 1.56 0.02 2.27", "C -1.12 -1.94 0.31", "H -2.10 -1.67 0.70", "H -1.30 -2.84 -0.32", "H -0.47 -2.31 1.11", "Ru -0.71 -2.02 -2.11", "Ru 2.33 0.00 -4.47", "Ru -0.70 0.00 -4.42", "Al -2.25 0.01 -2.39", "Ru 2.33 -2.13 -2.34", "Ru 2.33 2.11 -2.33", "Al -2.16 4.18 -2.37", "Al 3.78 4.23 -2.37", "Al 0.78 4.16 -2.33", "Al -2.16 2.10 -4.39", "Al 0.79 2.10 -4.40", "Al 0.79 -2.10 -4.40", "Al 3.80 -0.01 -2.35", "Ru -3.72 2.13 -2.35", "Ru -0.68 4.19 -4.42", "Al 0.77 -4.16 -2.32", "Ru -3.71 -2.12 -2.35"]}, "run_times": ["the ground state of a slab in VASP, in PBEsol and then RPBE and then r²SCAN (77 atoms): 716 s on 16 vCPUs (Intel Xeon).", "a core hole of a slab in VASP, in PBEsol and then RPBE and then r²SCAN, 5 runs (77 atoms): 771 to 998 s each on 16 vCPUs (AMD EPYC, Intel Xeon)."]}